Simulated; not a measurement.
{"formula": "Hf4Ru2In5", "space_group": "P2/m", "property": "relaxed structure and formation energy", "method": {"name": "r²SCAN", "program": "dft", "known_error": "On alloys and other crystals with few anions or none in our tests, it missed measured formation enthalpies by 0.05 eV per atom and volumes by 1.5% on average. Its competing phases and elements may have used any of our builds. Put on one zero, their energies agreed within 0.13 meV per atom in nine of ten, but about one magnetic run in fifty ended in another state."}, "notes": ["A learned potential took the relaxation's first steps, and DFT finished it. No distortion of lower symmetry was looked for, except any that an order of spins or orbitals brings, so the crystal may be unstable against one.", "The values with spin–orbit coupling rest on a further run, with no atom moved. All the others leave it out.", "The hull is built from a list of measured and predicted phases of these elements, in the same method. Most of those were relaxed by a learned potential and then loosely by DFT, which in a few left the potential's cell as it was.", "In our tests the cohesive energies of 22 transition metals missed by 0.4 eV per atom on average, and a compound carries its elements' errors in proportion.", "The states at the Fermi level are averaged over about 0.1 eV.", "A label such as Hf1 counts that element's sites, in the structure's order.", "The formation energy is relative to hcp Hf, hcp Ru and tetragonal In.", "Our list of phases has no other structure of this formula, so none was compared."], "structure": {"cell": {"a": 7.623, "b": 3.22, "c": 9.386, "beta": 93.56}, "sites": [["Hf", "2m", 0.2985, 0, 0.5647], ["Hf", "2m", 0.3086, 0, 0.1475], ["Ru", "2n", 0.417, 0.5, 0.3568], ["In", "1b", 0, 0.5, 0], ["In", "2n", 0.0357, 0.5, 0.333], ["In", "2n", 0.3462, 0.5, 0.8636]], "relaxed_in": "r²SCAN", "before_relaxation": {"source": "a calculated one from the Alexandria database", "space_group": "P2/m", "cell": {"a": 7.687, "b": 3.227, "c": 9.443, "beta": 93.6}, "sites": [["Hf", "2m", 0.3001, 0, 0.5651], ["Hf", "2m", 0.3071, 0, 0.1485], ["Ru", "2n", 0.4163, 0.5, 0.3573], ["In", "1b", 0, 0.5, 0], ["In", "2n", 0.0343, 0.5, 0.3333], ["In", "2n", 0.3473, 0.5, 0.8644]]}}, "values": {"formation_energy_eV_per_atom": -0.417, "energy_above_hull_meV_per_atom": 57, "cohesive_energy_eV_per_atom": 4.97, "band_gap_eV": 0.0, "states_at_fermi_level_per_eV_per_atom": 0.52, "unenhanced_sommerfeld_coefficient_mJ_per_K2_per_mol_of_atoms": 1.23, "density_g_per_cm3": 10.76, "volume_Å3_per_atom": 20.9, "magnetic_order": "none", "formation_energy_with_spin_orbit_eV_per_atom": -0.421, "band_gap_with_spin_orbit_eV": 0.0, "states_at_fermi_level_with_spin_orbit_per_eV_per_atom": 0.52, "dimensions_of_bonding": 3, "is_polar": false, "nearest_neighbours_Å": {"Hf–Ru": 2.63, "Ru–In": 2.83, "In–In": 3.0}, "neighbours": {"Hf1": "4 Ru (2 at 2.73 and 2 at 2.76 Å), 6 In (2 at 3.21, 2 at 3.24 and 2 at 3.29 Å) and 3 Hf (2 at 3.22 and 1 at 3.37 Å)", "Hf2": "2 Ru at 2.63 Å (75° apart), 8 In at 3.09 to 3.22 Å and 2 Hf at 3.22 Å", "Ru": "6 Hf (2 at 2.63, 2 at 2.73 and 2 at 2.76 Å), 2 In at 2.83 and 2.90 Å and 3 Ru (1 at 2.90 and 2 at 3.22 Å)", "In1": "6 In (2 at 3.00, 2 at 3.12 and 2 at 3.22 Å) and 4 Hf at 3.10 Å", "In2": "1 Ru at 2.90 Å, 5 In (1 at 3.12, 3 at 3.22 and 1 at 3.35 Å) and 6 Hf (2 at 3.21, 2 at 3.22 and 2 at 3.29 Å)", "In3": "1 Ru at 2.83 Å, 5 In at 3.00 to 3.36 Å and 6 Hf (2 at 3.09, 2 at 3.14 and 2 at 3.24 Å)"}, "lowest_mixture_of_other_formulas": [{"formula": "Hf2In5", "space_group": "P4/mbm", "share_of_atoms": 0.636, "formation_energy_eV_per_atom": -0.251, "structure_is_from": "the Materials Project"}, {"formula": "HfRu", "space_group": "Pm-3m", "share_of_atoms": 0.364, "formation_energy_eV_per_atom": -0.864, "structure_is_from": "the Materials Project"}], "energy_above_that_mixture_meV_per_atom": 57}, "notes_on_the_results": {"notes": ["No lower state came from starting with parallel or opposed spins."]}, "run_times": {"relaxation_and_ground_state": ["The learned potential PET-MAD, first guess at the structure, which DFT may not use (11 atoms): 13 s on 4 vCPUs (AMD EPYC).", "r²SCAN single point, 4 runs (11 atoms): from 30 s (48 k-points, spin-polarised) to 42 s (144 k-points, light settings) on 4 vCPUs (Intel Xeon), summing to 2.4 min.", "r²SCAN single point, 9 runs: from 7 s (11 atoms, 144 k-points, spin-polarised, light settings) to 44 s (22 atoms, 72 k-points, spin-polarised, light settings) on 16 vCPUs, summing to 3.0 min.", "r²SCAN relaxation (11 atoms, 168 k-points, 6 steps): 36 s on 16 vCPUs (Intel Xeon).", "r²SCAN single point with band energies (11 atoms, 180 k-points, bands at 289 k-points): 22 s on 16 vCPUs (Intel Xeon).", "r²SCAN single point with density of states (11 atoms, 108 k-points, 864-point k-mesh for the density of states): 23 s on 16 vCPUs (Intel Xeon).", "r²SCAN+SOC single point with density of states (11 atoms, 108 k-points, 864-point k-mesh for the density of states): 92 s on 16 vCPUs (Intel Xeon).", "Together these used 1.7 vCPU-hours."]}}